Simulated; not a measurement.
{"material": "amorphous Si₀.₉Sc₀.₁O₁.₉₅ on InAlAs₂", "family": "amorphous insulators on silicon, germanium and other cubic channels", "design": {"channel": "InAlAs2", "host": "Si", "guest": "Sc", "share": 0.1, "nitrogen": 0}, "what": "one cell of amorphous Si₀.₉Sc₀.₁O₁.₉₅", "formula": "Sc4O76Si35", "method": "Quenched from the melt with the learned potential PET-MAD, which also gave the vibrations, and relaxed with its cell in r²SCAN (our DFT code). The gap with vibrations is from one snapshot, so its difference from the gap at rest is noisy. A gap is at Γ. It passes over one filled level for every 20 anions, and up to as many empty ones that are spread over fewer than ten atoms. The optical permittivity is from r²SCAN in VASP.", "check_against_measurements": {"summary": "This method failed its check, against internal photoemission from one group on 12 channels and photoemission from seven groups on silicon. Between channels, a change in the insulator's conduction edge over the channel's valence edge was 0.68 eV off (root mean square), where 0.5 was allowed and predicting no change gives 0.70. A change of insulator was 0.69 eV off for electrons, against 0.64, and 0.87 for holes, against 0.92. Without silica, both were about twice as far off as predicting no change. Against internal photoemission, the conduction edges of insulators other than silica lay 0.5 eV too low on silicon, on average, and 0.5 eV too high on germanium. Barriers for holes were 0.7 eV too high on average, and Al₂O₃'s and HfO₂'s on silicon 0.9 to 2.3 eV too high. Nine of the alloy channels weren't compared, SiGe among them. The channel's gap, which the barrier for electrons subtracts, is unchecked, as are the density, the permittivity and the bonds.", "properties": {}}, "caveats": ["By our own rule, a cell is partly crystallised if its cations' strongest Bragg peak is over half a perfect crystal's. Glassy ones have 0.15 to 0.4 of it, and some lie between.", "The hybrid's gaps of these glasses can miss those of real films by about 2 eV either way. Silica's is 9.9 eV against a measured 8.9 (Afanas'ev and Stesmans, 2000)."], "quench_ps": 13.8, "partly_crystallised": false, "density_g_cm3": 2.292, "optical_permittivity_zz": 2.235, "gap_ev": {"r2scan": 5.566, "hse06": 7.017, "dielectric_dependent_pbe0": 9.615, "dielectric_dependent_pbe0_with_vibrations": 9.381}, "cations": {"Sc": {"anions_around": 5.25, "median_bond_angstrom": 2.062}, "Si": {"anions_around": 4.0, "median_bond_angstrom": 1.627}}, "largest_force_left_ev_angstrom": 0.065, "structure_from_learned_potential": {"lattice_angstrom": [[11.96, 0.0, 0.0], [0.0, 11.96, 0.0], [0.0, 0.0, 11.96]], "sites_fractional": [["O", 0.0984, 0.0135, 0.7078], ["Sc", 0.4102, 0.8222, 0.7069], ["O", 0.9229, 0.0723, 0.8397], ["O", 0.1304, 0.3826, 0.8863], ["Si", 0.0831, 0.2845, 0.807], ["O", 0.7555, 0.9099, 0.6367], ["Si", 0.9757, 0.6712, 0.7748], ["O", 0.0888, 0.8436, 0.512], ["Si", 0.3083, 0.6676, 0.895], ["O", 0.3617, 0.2803, 0.6199], ["O", 0.3676, 0.6708, 0.7737], ["Si", 0.3792, 0.4941, 0.0514], ["O", 0.9803, 0.1534, 0.2345], ["Si", 0.5033, 0.1254, 0.9621], ["O", 0.9988, 0.7534, 0.8771], ["O", 0.5892, 0.0381, 0.9032], ["Si", 0.1434, 0.744, 0.589], ["Si", 0.4804, 0.3517, 0.6198], ["O", 0.7092, 0.0934, 0.5247], ["Si", 0.2219, 0.5686, 0.2313], ["O", 0.199, 0.8526, 0.3297], ["O", 0.1202, 0.1674, 0.8648], ["O", 0.4519, 0.7433, 0.5674], ["O", 0.3945, 0.0601, 0.0051], ["O", 0.5462, 0.9061, 0.7211], ["Si", 0.8957, 0.3024, 0.4425], ["O", 0.6015, 0.8958, 0.4849], ["O", 0.9618, 0.1827, 0.4533], ["Si", 0.2157, 0.9615, 0.665], ["O", 0.8502, 0.724, 0.4844], ["O", 0.7898, 0.7297, 0.275], ["Si", 0.9098, 0.4634, 0.0697], ["O", 0.4903, 0.3998, 0.7479], ["O", 0.2104, 0.387, 0.5031], ["O", 0.3922, 0.4045, 0.9503], ["O", 0.7821, 0.1778, 0.1457], ["O", 0.6163, 0.3678, 0.9151], ["Si", 0.0997, 0.7982, 0.2491], ["Si", 0.5423, 0.774, 0.4694], ["O", 0.1895, 0.6019, 0.909], ["O", 0.7543, 0.5535, 0.5961], ["Si", 0.4222, 0.7369, 0.2417], ["Si", 0.0904, 0.5088, 0.9061], ["O", 0.2693, 0.4705, 0.6935], ["Sc", 0.1035, 0.8066, 0.9824], ["Si", 0.0483, 0.1549, 0.3522], ["O", 0.0855, 0.8608, 0.1327], ["O", 0.8267, 0.4554, 0.961], ["O", 0.0061, 0.5425, 0.8069], ["O", 0.4786, 0.4645, 0.1384], ["O", 0.142, 0.2878, 0.6857], ["Si", 0.7023, 0.2397, 0.0551], ["O", 0.1353, 0.2594, 0.3427], ["O", 0.9838, 0.8097, 0.3198], ["Si", 0.8481, 0.19, 0.8265], ["Si", 0.1253, 0.3829, 0.4012], ["O", 0.6216, 0.8885, 0.0711], ["O", 0.121, 0.965, 0.9193], ["O", 0.2223, 0.8234, 0.6747], ["O", 0.5887, 0.2693, 0.5975], ["Si", 0.72, 0.9581, 0.5127], ["Si", 0.2465, 0.3555, 0.6293], ["O", 0.4659, 0.2165, 0.8696], ["Si", 0.7586, 0.6227, 0.4814], ["Si", 0.0578, 0.0512, 0.834], ["O", 0.6358, 0.6767, 0.4566], ["O", 0.9462, 0.2832, 0.8018], ["O", 0.7625, 0.186, 0.7207], ["O", 0.6925, 0.5294, 0.8005], ["O", 0.3912, 0.8436, 0.1535], ["O", 0.6408, 0.5541, 0.0162], ["O", 0.0421, 0.6974, 0.6618], ["O", 0.2444, 0.9857, 0.5329], ["Si", 0.7808, 0.5936, 0.2595], ["Si", 0.8836, 0.2438, 0.2045], ["O", 0.2614, 0.4973, 0.1201], ["O", 0.5788, 0.1845, 0.0573], ["O", 0.2691, 0.7953, 0.9311], ["O", 0.8411, 0.3049, 0.3179], ["O", 0.657, 0.5477, 0.2342], ["Si", 0.5048, 0.8149, 0.0788], ["O", 0.9953, 0.3972, 0.4446], ["Si", 0.6122, 0.4806, 0.1285], ["Sc", 0.3568, 0.5791, 0.6082], ["O", 0.7751, 0.2183, 0.9384], ["Si", 0.699, 0.4769, 0.9218], ["O", 0.9315, 0.3398, 0.1197], ["Si", 0.8599, 0.8005, 0.3714], ["O", 0.5249, 0.7026, 0.1539], ["O", 0.3896, 0.6165, 0.9907], ["O", 0.7068, 0.861, 0.8564], ["O", 0.8451, 0.6811, 0.7517], ["Si", 0.161, 0.9305, 0.4358], ["O", 0.8075, 0.9209, 0.4124], ["O", 0.4696, 0.7838, 0.3564], ["Si", 0.6097, 0.9105, 0.9353], ["O", 0.8023, 0.541, 0.3831], ["O", 0.166, 0.4801, 0.3156], ["O", 0.3354, 0.6372, 0.2666], ["O", 0.0264, 0.5161, 0.0254], ["Si", 0.6691, 0.8525, 0.7239], ["O", 0.2246, 0.6554, 0.5346], ["O", 0.7985, 0.3007, 0.5357], ["Sc", 0.2979, 0.9649, 0.9204], ["O", 0.8654, 0.5488, 0.1647], ["O", 0.4866, 0.8368, 0.9398], ["Si", 0.7126, 0.2119, 0.5952], ["O", 0.6837, 0.3636, 0.116], ["O", 0.3187, 0.9823, 0.7533], ["O", 0.102, 0.0357, 0.3777], ["Si", 0.7351, 0.6185, 0.7122], ["O", 0.4631, 0.4638, 0.5476], ["O", 0.1309, 0.6685, 0.2146], ["Si", 0.4879, 0.3493, 0.8703], ["O", 0.6475, 0.7201, 0.6964]]}, "structure_after_r2scan": {"lattice_angstrom": [[11.7, 0.144, 0.455], [0.144, 12.057, -0.115], [0.455, -0.115, 12.239]], "sites_fractional": [["O", 0.0934, 0.0168, 0.7061], ["Sc", 0.3909, 0.8113, 0.7054], ["O", 0.9242, 0.0774, 0.8518], ["O", 0.1269, 0.3932, 0.8655], ["Si", 0.0795, 0.2894, 0.799], ["O", 0.7314, 0.8946, 0.6431], ["Si", 0.9768, 0.685, 0.7695], ["O", 0.0833, 0.8385, 0.5027], ["Si", 0.3098, 0.6627, 0.8819], ["O", 0.3644, 0.2811, 0.626], ["O", 0.3648, 0.6526, 0.7578], ["Si", 0.3764, 0.5033, 0.0471], ["O", 0.9763, 0.1456, 0.2289], ["Si", 0.506, 0.138, 0.9637], ["O", 0.0061, 0.7779, 0.8569], ["O", 0.6001, 0.0433, 0.917], ["Si", 0.1442, 0.7419, 0.5739], ["Si", 0.4828, 0.3513, 0.6293], ["O", 0.71, 0.0846, 0.5451], ["Si", 0.2199, 0.5667, 0.2418], ["O", 0.2011, 0.8428, 0.3212], ["O", 0.1224, 0.176, 0.855], ["O", 0.4486, 0.7399, 0.5679], ["O", 0.3855, 0.0795, 0.9896], ["O", 0.5218, 0.8911, 0.751], ["Si", 0.8973, 0.293, 0.4448], ["O", 0.5844, 0.9015, 0.4936], ["O", 0.9631, 0.1724, 0.4443], ["Si", 0.2113, 0.9614, 0.6512], ["O", 0.8724, 0.7139, 0.4707], ["O", 0.7896, 0.7269, 0.2804], ["Si", 0.911, 0.4556, 0.0738], ["O", 0.4834, 0.4069, 0.7531], ["O", 0.2208, 0.3506, 0.4862], ["O", 0.3894, 0.4031, 0.9571], ["O", 0.7717, 0.1864, 0.1553], ["O", 0.6183, 0.3851, 0.9135], ["Si", 0.1037, 0.7902, 0.2447], ["Si", 0.5439, 0.7745, 0.4732], ["O", 0.183, 0.6112, 0.9068], ["O", 0.7706, 0.5602, 0.5985], ["Si", 0.4212, 0.7377, 0.2522], ["Si", 0.0844, 0.5166, 0.9023], ["O", 0.2516, 0.4728, 0.6627], ["Sc", 0.1102, 0.816, 0.9624], ["Si", 0.05, 0.1453, 0.3372], ["O", 0.1157, 0.8272, 0.1197], ["O", 0.8351, 0.4428, 0.9681], ["O", 0.9949, 0.5624, 0.8197], ["O", 0.4737, 0.4834, 0.1314], ["O", 0.1348, 0.2868, 0.6749], ["Si", 0.6946, 0.2458, 0.0669], ["O", 0.1371, 0.2485, 0.3227], ["O", 0.9797, 0.8295, 0.3039], ["Si", 0.845, 0.1914, 0.8349], ["Si", 0.1331, 0.3652, 0.3938], ["O", 0.6271, 0.8936, 0.0812], ["O", 0.1329, 0.9759, 0.9131], ["O", 0.2145, 0.8239, 0.659], ["O", 0.5918, 0.2639, 0.6165], ["Si", 0.7074, 0.9511, 0.5261], ["Si", 0.2434, 0.3495, 0.6146], ["O", 0.4895, 0.2238, 0.8665], ["Si", 0.772, 0.6227, 0.4842], ["Si", 0.063, 0.0584, 0.8338], ["O", 0.6507, 0.6883, 0.4741], ["O", 0.94, 0.286, 0.8053], ["O", 0.7639, 0.1817, 0.7326], ["O", 0.7282, 0.5282, 0.8055], ["O", 0.3976, 0.8606, 0.1918], ["O", 0.6554, 0.5632, 0.0206], ["O", 0.0493, 0.6855, 0.6531], ["O", 0.2357, 0.9813, 0.5192], ["Si", 0.7733, 0.5928, 0.2646], ["Si", 0.8796, 0.2415, 0.2093], ["O", 0.2558, 0.5119, 0.1204], ["O", 0.5668, 0.1965, 0.0641], ["O", 0.281, 0.7982, 0.8961], ["O", 0.8399, 0.2998, 0.3274], ["O", 0.6457, 0.5576, 0.2385], ["Si", 0.5031, 0.8312, 0.099], ["O", 0.9994, 0.3844, 0.445], ["Si", 0.61, 0.4953, 0.1295], ["Sc", 0.3595, 0.5754, 0.595], ["O", 0.768, 0.2214, 0.9483], ["Si", 0.7129, 0.4803, 0.9252], ["O", 0.9323, 0.3352, 0.1261], ["Si", 0.8609, 0.7983, 0.3689], ["O", 0.5156, 0.7062, 0.146], ["O", 0.3886, 0.6167, 0.9746], ["O", 0.6969, 0.8541, 0.8624], ["O", 0.8454, 0.701, 0.7448], ["Si", 0.1579, 0.9247, 0.4252], ["O", 0.7986, 0.9105, 0.4242], ["O", 0.4842, 0.7634, 0.36], ["Si", 0.6093, 0.9169, 0.951], ["O", 0.7944, 0.5371, 0.3816], ["O", 0.1801, 0.4669, 0.3197], ["O", 0.3303, 0.6409, 0.2707], ["O", 0.0289, 0.5103, 0.0265], ["Si", 0.6504, 0.8396, 0.7398], ["O", 0.2358, 0.658, 0.516], ["O", 0.8029, 0.2901, 0.5469], ["Sc", 0.3176, 0.9713, 0.9002], ["O", 0.8594, 0.5433, 0.1665], ["O", 0.4763, 0.8612, 0.9705], ["Si", 0.7168, 0.2039, 0.6115], ["O", 0.6744, 0.3723, 0.1189], ["O", 0.3138, 0.9806, 0.7326], ["O", 0.107, 0.0277, 0.3613], ["Si", 0.7445, 0.6211, 0.7164], ["O", 0.4764, 0.4564, 0.5511], ["O", 0.1142, 0.6553, 0.2451], ["Si", 0.494, 0.357, 0.8713], ["O", 0.6359, 0.7067, 0.7162]]}, "run_times": ["r²SCAN and HSE06 on the channel's crystal in our DFT code (8 atoms): 322 s on 16 vCPUs (Intel Xeon).", "melt, quench and vibrations of the glass with PET-MAD, 6 runs (115 atoms): 929 to 3,135 s each on 4 vCPUs (AMD EPYC, Intel Xeon).", "r²SCAN relaxation of the glass in our DFT code, 6 runs (115 atoms): 183 to 496 s each on 16 vCPUs (AMD EPYC, Intel Xeon).", "levels of the glass in our DFT code, once with HSE06 and twice with dielectric-dependent PBE0, 6 runs (115 atoms): 244 to 432 s each on 16 vCPUs (AMD EPYC, Intel Xeon).", "melt and quench of the insulator on the channel with PET-MAD, 10 runs (262 atoms): 617 to 1,680 s each on 16 vCPUs (AMD EPYC, Intel Xeon).", "r²SCAN relaxation of the stack in our DFT code, 10 runs (262 atoms): 230 to 549 s each on 16 vCPUs (AMD EPYC, Intel Xeon)."]}